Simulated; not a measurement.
{"formula": "SrAl2O4", "space_group": "P2_1", "property": "relaxed structure and ground state", "method": {"name": "optB88-vdW", "program": "VASP 6.6.1", "in_general": "The crystal is relaxed with density functional theory in VASP, a plane-wave PAW code, using optB88-vdW, a nonlocal van der Waals functional, with spin. DFT starts from a learned potential's guess (PET-MAD or PET-OMat) where that lies near the starting structure, and from the starting structure too where the guess goes far. A few collinear magnetic orders are tried wherever a moment survives, and the relaxation keeps the starting symmetry unless such an order lowers it. All this is at 0 K, for perfectly ordered crystals, without zero-point energy, spin–orbit coupling or a Hubbard U. VASP gives the energies, forces and stresses, and our own optimiser moves the atoms and the cell, with the stress corrected for the finite cutoff."}, "structure": {"cell": {"a": 5.196, "b": 8.844, "c": 8.448, "beta": 93.57}, "sites": [["Sr", "2a", 0.1987, 0, 0.0311], ["Sr", "2a", 0.2522, 0.9926, 0.4898], ["Al", "2a", 0.198, 0.3233, 0.3209], ["Al", "2a", 0.2218, 0.3253, 0.7095], ["Al", "2a", 0.2712, 0.655, 0.2004], ["Al", "2a", 0.2898, 0.6628, 0.8097], ["O", "2a", 0.0617, 0.2006, 0.8329], ["O", "2a", 0.1008, 0.8297, 0.7938], ["O", "2a", 0.1004, 0.5106, 0.7316], ["O", "2a", 0.1139, 0.273, 0.5144], ["O", "2a", 0.3415, 0.5037, 0.3316], ["O", "2a", 0.3575, 0.6043, 0.0086], ["O", "2a", 0.4068, 0.1769, 0.2695], ["O", "2a", 0.4368, 0.823, 0.2642]], "relaxed_in": "optB88-vdW", "starting_structure": "a measured one from the Crystallography Open Database", "before_relaxation": {"space_group": "P2_1", "cell": {"a": 5.163, "b": 8.816, "c": 8.447, "beta": 93.42}, "sites": [["Sr", "2a", 0.202, 0, 0.0292], ["Sr", "2a", 0.2507, 0.9929, 0.4905], ["Al", "2a", 0.2025, 0.3222, 0.3191], ["Al", "2a", 0.2236, 0.3244, 0.7087], ["Al", "2a", 0.2713, 0.6535, 0.2003], ["Al", "2a", 0.2842, 0.6615, 0.8105], ["O", "2a", 0.064, 0.1959, 0.826], ["O", "2a", 0.094, 0.8239, 0.794], ["O", "2a", 0.102, 0.5089, 0.735], ["O", "2a", 0.124, 0.2739, 0.513], ["O", "2a", 0.345, 0.4999, 0.327], ["O", "2a", 0.349, 0.6049, 0.01], ["O", "2a", 0.411, 0.1769, 0.264], ["O", "2a", 0.436, 0.8189, 0.265]]}}, "values": {"volume_Å3_per_atom": 13.84, "density_g_per_cm3": 3.52, "formation_energy_eV_per_atom": -3.358, "band_gap_eV": 4.26, "least_direct_gap_eV": 4.33, "magnetic_order": "none"}, "measured": ["Measured at an unlisted temperature: a = 5.163 Å, b = 8.816 Å, c = 8.447 Å and β = 93.42° (Zeitschrift für anorganische und allgemeine Chemie, 1981; COD 2002284). The relaxed volume is 0.9% larger. In the measured cell, the relaxed fractional coordinates put every atom within 0.07 Å of its measured place."], "notes_on_the_results": {"notes": ["Relaxed SrAl₂O₄: space group P2_1, 28 atoms in the primitive cell, 13.84 Å³ per atom, 3.52 g/cm³", "Neighbours: Sr1 has 8 O at 2.51 to 3.22 Å [2 more O at 3.60 to 3.66 Å]. Sr2 has 7 O (6 at 2.52 to 2.72 and 1 at 3.09 Å) [2 more O at 3.52 to 3.62 Å]. Al1, Al2, Al3 and Al4 have 4 O at 1.75 to 1.78 Å [AlO₄ tetrahedron, angles 102 to 116°]. O1, O2 and O6 have 2 Al at 1.76 to 1.78 Å (118 to 139° apart) and 2 Sr (1 at 2.51 to 2.53 and 1 at 3.03 to 3.22 Å). O3, O4, O7 and O8 have 2 Al at 1.75 to 1.78 Å (120 to 137° apart) and 2 Sr at 2.54 to 2.75 Å. O5 has 2 Al at 1.76 Å (126° apart) and 1 Sr at 2.52 Å. The shortest Al–Al distance is 3.05 Å, Sr–Al 3.24 Å and Sr–Sr 3.87 Å.", "Formation energy: −3.358 eV per atom, from fcc Sr (space group Fm-3m), fcc Al (space group Fm-3m) and O₂ molecules.", "Magnetism: no moments survive from a start with parallel spins.", "Band gap (optB88-vdW): 4.26 eV, indirect, from the zone-boundary point k = (0.5, 0, 0) to Γ. The least direct gap is 4.33 eV, at Γ. Here k is in the reciprocal axes of the conventional cell."]}, "run_times": {"this_calculation": ["The learned potential PET-MAD, first guess at the structure, which DFT may not use (28 atoms): 14 s on 4 vCPUs (Intel Xeon).", "VASP, optB88-vdW single point, 2 runs (28 atoms): 2.8 min (12 k-points, spin-polarised, light settings) and 2.8 min (54 k-points) on 32 vCPUs (AMD EPYC).", "The learned potential PET-OMat, finite-difference Hessian to precondition DFT's relaxation (28 atoms): 12 s on 4 vCPUs (AMD EPYC).", "VASP, optB88-vdW relaxation (28 atoms, 12 k-points, 3 steps): 3.7 min on 32 vCPUs (AMD EPYC).", "VASP, optB88-vdW single point with band energies (28 atoms, 24 k-points, bands at 97 k-points): 9.3 min on 32 vCPUs (AMD EPYC).", "Together these used 10 vCPU-hours."]}}